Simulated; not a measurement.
{"material": "amorphous Ti₄₄Sc₃₁Ta₂₅ oxide", "family": "amorphous high-κ oxides", "design": {"base": "Ti", "second": "Sc", "second_percent": 31, "third": "Ta", "third_percent": 25, "fourth": null, "fourth_percent": 0, "nitrogen": 0}, "nominal_atomic_percent": {"O": 66.33, "Sc": 10.44, "Ta": 8.42, "Ti": 14.81}, "method": "The learned potential PET-MAD-S 1.6 cooled 6 melts of about 101 atoms (starting temperature 3600 to 4100 K) at 78 to 91 K/ps, with its pressure corrected to DFT's, to 45% of their starting temperature, and then to 300 K in a few ps. r²SCAN+rVV10 then relaxed each glass's atoms and volume at 0 K. Springs kept the hot anions from pairing. So fast a quench leaves more disorder than a real glass has, and the composition may really crystallise or unmix. VASP then calculated the cells in r²SCAN+rVV10 at one k-point, without spin. A cell counts as relaxed if no force is over 0.15 eV/Å. A learned potential proposes how the ions follow a strain or a field, and directions in which it slides are pinned. That can leave one cell's modulus a fifth too high. The moduli are Voigt's averages, an upper bound. Neighbours are counted within 1.32 times the cation's usual distance to its three nearest anions, and their means are over the cations. The mean bond length averages each kind of bond's median. The formation energy is from the elements' crystals and molecules, whose runs had their own cutoff and k-meshes, with no correction. The electrons' responses are plain r²SCAN's. The spectrum is of independent electrons on a finer mesh, with the empty bands raised by HSE06's shift. Tauc's line is fitted where α is 30,000 to 200,000 per cm, and no gap is given where it ends well below the cells' lowest transitions. The index is at 633 nm, from ε∞ in a finite field, with that spectrum's dispersion.", "check_against_measurements": {"summary": "Against measurements on dense films and bulk glasses of oxides and oxynitrides, this method's mean error, and its root-mean-square error in a change, were: density 1% low and 5% (45 cases); Young's modulus 18% low and 21% (29 cases); index 1% high and 3% (34 cases); dielectric constant κ 3% low and 37% (76 cases); Tauc gap 13% low and 23% (31 cases, and 1 with no value). Over amorphous materials of all sorts, they were 1% high and 2% for 50 bond lengths, and 1% high and 13% for 53 coordination numbers. No formation energy or thermal conductivity was compared.", "properties": {"density": {"bar": "met", "least_change_taken_as_resolved": "12%"}, "Young's modulus": {"bar": "missed, with an error in a change of 21% (23% among films), against a bar of 11% and 64% for predicting no change", "least_change_taken_as_resolved": "26%"}, "refractive index": {"bar": "missed, with an error in a change of 4.1% among films, against a bar of 3.5% and 19% for predicting no change", "least_change_taken_as_resolved": "7%"}, "dielectric constant κ": {"bar": "missed, with an error in a change of 37% (45% among films), against a bar of 15% and 90% for predicting no change", "least_change_taken_as_resolved": "57%"}, "Tauc gap": {"bar": "missed, with an error in a change of 23%, against a bar of 9% and 39% for predicting no change", "least_change_taken_as_resolved": "26%"}, "mean bond length": {"bar": "missed, with an error in a change of 2.7% among films, against a bar of 2% and 22% for predicting no change", "least_change_taken_as_resolved": "4%"}, "mean coordination number": {"bar": "missed, with an error in a change of 13% (15% among films), against a bar of 10% and 69% for predicting no change", "least_change_taken_as_resolved": "17%"}}}, "density_g_per_cm3": {"mean": 5.21, "standard_error": 0.037, "cells": 6}, "youngs_modulus_gpa": {"mean": 115.208, "standard_error": 6.62, "cells": 5}, "refractive_index": {"mean": 2.242, "standard_error": 0.016, "cells": 4}, "static_dielectric_constant": {"mean": 24.472, "standard_error": 1.443, "cells": 4}, "tauc_gap_ev": {"mean": 4.206, "standard_error": 0.048, "cells": 4}, "mean_coordination": {"mean": 5.799, "standard_error": 0.04, "cells": 6}, "mean_bond_length_angstrom": {"mean": 2.011, "standard_error": 0.003, "cells": 6}, "formation_energy_ev_per_atom": {"mean": -3.369, "standard_error": 0.005, "cells": 6}, "reuss_lower_bound_on_youngs_modulus_gpa": 104.116, "neighbours": {"O": {"Sc": {"number": 0.988, "median_distance_angstrom": 2.128}, "Ta": {"number": 0.729, "median_distance_angstrom": 1.98}, "Ti": {"number": 1.226, "median_distance_angstrom": 1.933}}, "Sc": {"O": {"number": 6.302, "median_distance_angstrom": 2.128}}, "Ta": {"O": {"number": 5.745, "median_distance_angstrom": 1.98}}, "Ti": {"O": {"number": 5.478, "median_distance_angstrom": 1.933}}}, "spectrum": {"note": "Near and below the gap it includes the defect states that so fast a quench leaves.", "photon_energy_ev": [3.2, 3.7, 4.2, 4.7, 5.2, 5.7, 6.2, 6.7, 7.2], "epsilon_2": [0.0, 0.0, 0.022, 0.688, 2.461, 4.275, 5.093, 5.445, 5.907]}, "notes_on_the_results": {"remarks": ["Cell 5 gave no elastic constants. They came out unstable, which this method's noise can cause.", "HSE06's highest filled and lowest empty levels at Γ, which may be a defect's, lie 4.05, 4.35, 4.28, 4.24 eV apart in the cells. It puts the six levels on each side of the gap 1.20 eV further apart, on average, than r²SCAN does.", "Tauc's line is fitted to the cells' mean r²SCAN spectrum of independent electrons, raised by that much, where α is 30,000 to 200,000 cm⁻¹. α first reaches 10,000 cm⁻¹ at 4.40 eV and 100,000 cm⁻¹ at 4.90 eV.", "The cells' own indices are 2.220, 2.254, 2.281, 2.210, and those cells' mean density is 5.234 g/cm³."]}, "run_times": ["melt and quench on the learned potential PET-MAD-S 1.6 (with VASP's single points, to correct its pressure), 6 runs (98 to 104 atoms): 3,354 to 4,027 s each on 4 vCPUs (Intel Xeon).", "r²SCAN+rVV10 relaxation in VASP, 6 runs (98 to 104 atoms): 282 to 7,412 s each on 16 vCPUs (AMD EPYC, Intel Xeon).", "r²SCAN response to a field in VASP, 4 runs (98 to 104 atoms): 1,078 to 4,043 s each on 16 vCPUs (AMD EPYC, Intel Xeon).", "r²SCAN+rVV10 force constants in VASP, 4 runs (98 to 104 atoms): 746 to 2,977 s each on 16 vCPUs (AMD EPYC, Intel Xeon).", "r²SCAN+rVV10 elastic constants in VASP, 5 runs (98 to 104 atoms): 978 to 2,597 s each on 16 vCPUs (AMD EPYC, Intel Xeon).", "HSE06 levels in VASP, 4 runs (98 to 104 atoms): 201 to 314 s each on 16 vCPUs (AMD EPYC, Intel Xeon).", "r²SCAN optical spectrum in VASP, 4 runs (98 to 104 atoms): 953 to 1,501 s each on 16 vCPUs (AMD EPYC).", "r²SCAN+rVV10 elastic constants in VASP, with no result: 1,032 s on 16 vCPUs (Intel Xeon)."]}